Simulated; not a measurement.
{"formula": "CuSe2Cl", "space_group": "P2_1/c", "property": "electric field gradients and quadrupole couplings", "method": {"name": "r²SCAN+rVV10", "program": "dft", "known_error": "In our tests on 74 crystals, 83 quadrupole couplings of various elements lay typically 10% from the measured ones, and within 25% four times in five, though small ones can be far off."}, "notes": ["The gradients are for atoms at rest. Vzz is the tensor's principal value of largest size. A coupling is the size of eQVzz/h, for the isotope's tabulated quadrupole moment Q (Stone, IAEA, INDC(NDS)-0833, 2021). A site's number counts its element's sites in the structure's order.", "The remaining notes are on the crystal's structure and ground state.", "r²SCAN+rVV10 puts Cu's and Ag's filled d levels too high, so such a compound's gap is typically 0.6 to 1.1 eV too narrow, and can close."], "caution": "Some of these results are doubtful; see the notes after them.", "structure": {"cell": {"a": 7.678, "b": 4.799, "c": 11.316, "beta": 116.76}, "sites": [["Cu", "4e", 0.1773, 0.1661, 0.2478], ["Se", "4e", 0.2948, -0.0004, 0.6494], ["Se", "4e", 0.4231, 0.6716, 0.846], ["Cl", "4e", 0.0943, 0.0828, 0.8872]], "relaxed_in": "r²SCAN+rVV10", "starting_structure": "a calculated one from the Materials Project"}, "values": {"sites": {"Cu": {"Vzz_1e21_V_per_m2": 4.43, "asymmetry": 0.32, "Vzz_axis": "at 88° to its shortest bond (to Cl)", "isotope": "63Cu", "quadrupole_coupling_size_MHz": 23.5, "highest_NQR_line_MHz": 12.0}, "Se1": {"Vzz_1e21_V_per_m2": -46.7, "asymmetry": 0.53}, "Se2": {"Vzz_1e21_V_per_m2": -45.9, "asymmetry": 0.57}, "Cl": {"Vzz_1e21_V_per_m2": -6.97, "asymmetry": 0.92, "isotope": "35Cl", "quadrupole_coupling_size_MHz": 13.8, "highest_NQR_line_MHz": 7.79}}}, "ground_state": {"method": "r²SCAN+rVV10", "program": "dft", "energy_above_hull_meV_per_atom": 0, "magnetic_order": "none"}, "notes_on_the_results": {"notes": ["By Löwdin's projections, Cu's d orbitals hold 9.75 electrons, and dxy + dx²−y² − (dxz + dyz)/2 − dz² is +0.03, with z along the axis of Vzz. These counts move charge from anions to cations, so they compare only between sites with like neighbours, and to about 0.03 electron. A positive imbalance makes Vzz more positive, but uneven p orbitals, which aren't counted, often outweigh it.", "Where the asymmetry is near 1, Vzz's sign and axis say little."]}, "run_times": {"this_property": ["r²SCAN+rVV10 single point with electric field gradients (16 atoms, 96 k-points): 17 s on 16 vCPUs (AMD EPYC).", "r²SCAN+rVV10 single point (16 atoms, 96 k-points): 21 s on 16 vCPUs (AMD EPYC).", "Together these used 10 vCPU-minutes."]}}